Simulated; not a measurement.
{"formula": "Bi4O4I3Cl", "space_group": "Amm2", "property": "relaxed structure and formation energy", "method": {"name": "r²SCAN+rVV10", "program": "dft", "known_error": "On layered crystals in our tests, it missed measured formation enthalpies by 0.08 eV per atom and volumes by 1.9% on average. Its competing phases and elements may have used any of our builds. Put on one zero, their energies agreed within 0.13 meV per atom in nine of ten, but about one magnetic run in fifty ended in another state."}, "notes": ["A learned potential took the relaxation's first steps, and DFT finished it. No distortion of lower symmetry was looked for, except any that an order of spins or orbitals brings, so the crystal may be unstable against one.", "The values with spin–orbit coupling rest on a further run, with no atom moved. All the others leave it out. In our tests on four compounds of Pb, formation energies lay 0.12 eV per atom below measured enthalpies on average without the coupling, and 0.03 below with it.", "The hull is built from a list of measured and predicted phases of these elements, in the same method. Most of those were relaxed by a learned potential and then loosely by DFT, which in a few left the potential's cell as it was.", "Without spin–orbit coupling, which lowers free atoms of Tl, Pb, Bi and Po, the cohesive energy is too high.", "A label such as Bi1 counts that element's sites, in the structure's order.", "Our list of phases has no other structure of this formula, so none was compared.", "The gap in r²SCAN+rVV10 is typically 20 to 30% too narrow, by our tests.", "With spin–orbit coupling a gap in r²SCAN+rVV10 is usually too narrow, so it needn't be nearer the real one than the gap without."], "structure": {"cell": {"a": 3.963, "b": 7.904, "c": 18.009}, "sites": [["Bi", "2a", 0, 0, 0], ["Bi", "2a", 0, 0, 0.4986], ["Bi", "4e", 0.5, 0.2469, 0.6359], ["O", "2b", 0.5, 0, 0.0696], ["O", "2b", 0.5, 0, 0.5656], ["O", "4d", 0, 0.2507, 0.0677], ["I", "2a", 0, 0, 0.2366], ["I", "4e", 0.5, 0.2458, 0.8964], ["Cl", "2a", 0, 0, 0.7122]], "relaxed_in": "r²SCAN+rVV10", "before_relaxation": {"source": "a calculated one, made by putting other elements into a structure from the Materials Project or the Crystallography Open Database and relaxing it with the learned potential PET-OMat", "space_group": "Amm2", "cell": {"a": 3.98, "b": 7.998, "c": 19.856}, "sites": [["Bi", "2a", 0, 0, 0], ["Bi", "2a", 0, 0, 0.4987], ["Bi", "4e", 0.5, 0.2474, 0.6256], ["O", "2b", 0.5, 0, 0.0642], ["O", "2b", 0.5, 0, 0.5613], ["O", "4d", 0, 0.2492, 0.0625], ["I", "2a", 0, 0, 0.2212], ["I", "4e", 0.5, 0.2498, 0.9037], ["Cl", "2a", 0, 0, 0.6952]]}}, "values": {"formation_energy_eV_per_atom": -1.187, "energy_above_hull_meV_per_atom": 12, "cohesive_energy_eV_per_atom": 3.46, "band_gap_eV": 1.88, "gap_is_direct": false, "least_direct_gap_eV": 1.9, "density_g_per_cm3": 7.75, "volume_Å3_per_atom": 23.5, "magnetic_order": "none", "formation_energy_with_spin_orbit_eV_per_atom": -1.031, "band_gap_with_spin_orbit_eV": 1.46, "least_direct_gap_with_spin_orbit_eV": 1.46, "dimensions_of_bonding": 2, "is_polar": true, "nearest_neighbours_Å": {"Bi–O": 2.32, "Bi–Cl": 3.1, "Bi–I": 3.34}, "neighbours": {"Bi1 and Bi2": "4 O at 2.32 to 2.34 Å and 4 I at 3.34 to 3.37 Å [BiO₄I₄ square antiprism]", "Bi3": "4 O at 2.33 Å, 2 Cl at 3.10 Å and 2 I at 3.35 Å [BiO₄Cl₂I₂ square antiprism]", "O1, O2 and O3": "4 Bi at 2.32 to 2.34 Å", "I1 and I2": "4 Bi at 3.34 to 3.37 Å", "Cl": "4 Bi at 3.10 Å"}, "shortest_distances_of_other_pairs_Å": {"Bi–Bi": 3.72}, "lowest_mixture_of_other_formulas": [{"formula": "BiOI", "space_group": "P4/nmm", "share_of_atoms": 0.75, "formation_energy_eV_per_atom": -1.098, "structure_is_from": "the Materials Project"}, {"formula": "BiOCl", "space_group": "P4/nmm", "share_of_atoms": 0.25, "formation_energy_eV_per_atom": -1.504, "structure_is_from": "the Materials Project"}], "energy_above_that_mixture_meV_per_atom": 12}, "measured": ["Measured on Bi4ClI3O4 (alloy, P4/nmm): band gap 1.81 eV (optical absorption edge)."], "notes_on_the_results": {"notes": ["Through their 4 O and 4 I, Bi1 and Bi2 each share faces with 4 Bi, edges with 4 Bi, and corners with 4 Bi. Through its 4 O, 2 I and 2 Cl, Bi3 shares faces with 4 Bi, edges with 4 Bi, and corners with 4 Bi.", "The strongest bonds, judged by their lengths, form layers, and the shortest contact between those is I–I at 4.03 Å.", "The formation energy is relative to rhombohedral Bi, O₂ molecules, solid I₂ and Cl₂ molecules.", "No moments survive from a start with parallel spins.", "The band gap is indirect, from the zone-boundary point k = (0.5, 0, 0) to the zone-boundary point k = (0, 0, 1). The least direct gap lies at the zone-boundary point k = (0, 0, 1). Here k is in the reciprocal axes of the conventional cell."]}, "run_times": {"relaxation_and_ground_state": ["The learned potential PET-MAD, first guess at the structure, which DFT may not use (12 atoms): 14 s on 4 vCPUs (AMD EPYC).", "r²SCAN+rVV10 single point, 2 runs (12 atoms): 8 s (24 k-points) and 10 s (32 k-points, spin-polarised) on 4 vCPUs (AMD EPYC).", "r²SCAN+rVV10 relaxation, 2 runs (12 atoms, 32 k-points): 12 s (2 steps) and 20 s (8 steps) on 4 vCPUs (AMD EPYC).", "r²SCAN+rVV10 relaxation (12 atoms, 128 k-points, 2 steps): 12 s on 16 vCPUs (AMD EPYC).", "r²SCAN+rVV10 single point with band energies (12 atoms, 32 k-points, bands at 65 k-points): 13 s on 16 vCPUs (AMD EPYC).", "r²SCAN+rVV10 single point with band energies, 2 runs (12 atoms, 32 k-points): 12 s (bands at 18 k-points) and 16 s (bands at 8 k-points) on 4 vCPUs.", "r²SCAN+rVV10+SOC single point with band energies, 2 runs (12 atoms, 24 k-points): 19 s (bands at 10 k-points) and 29 s (with a search for the band edges over many further k-points) on 16 vCPUs.", "Together these used 26 vCPU-minutes."]}}